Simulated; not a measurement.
{"formula": "GeSi", "space_group": "F-43m", "property": "a dopant's or impurity's charge states, levels and formation energy", "of": {"defect": "Au on Ge's site"}, "series": ["Guests on Ge's site in GeSi (F-43m)", "Au on Ge's site in different crystals"], "results": {"r²SCAN": {"method": {"name": "r²SCAN supercell at one k-point, searched from several starting structures in PBEsol, corrected for its size, and set against HSE06's band edges, with the energies of the states that are stable or nearly so from a larger supercell of 128 atoms at four k-points", "program": "VASP 6.6.1 for the supercells and the alignment of the band edges, and our DFT code for the host's permittivities, gap in HSE06 and competing phases, with our own scripts for the search, the relaxations and the size correction", "known_error": "As it's run here, against 33 measured levels of 4d and 5d metals on a site (21 in Si or Ge), this method was 0.18 eV off on average, or 14% of the gap (35% at worst), and mostly too high, where guessing mid-gap is 26% off. Any that it didn't find in the gap (5) count as at its edge. That passed our mark. The tests of the method as it's run here weren't blind: the calculation, and our rules for which values count, were refined after results on those cases had been seen, though nothing was fitted to them. Formation energies were checked only for 8 interstitial 3d metals in Si, and were 0.43 eV (16%) from measured ones on average, and mostly too low.", "formation_energies": "They are VASP's, all raised by 0.03 eV, which is our DFT code's difference from it on single points at a charge of 0, each with its own elements. That is because VASP's PAW files here are lighter."}, "values": {"host_band_gap_in_HSE06_eV": 1.09, "stable_charges": [0, -1, -2], "further_charges_may_be_stable": true, "transition_levels": [{"charges": "0/-1", "above_valence_band_eV": 0.57, "below_conduction_band_eV": 0.53}, {"charges": "-1/-2", "above_valence_band_eV": 0.99, "below_conduction_band_eV": 0.11}], "formation_energy_with_fermi_level_at_valence_band_top_eV": {"0": 1.47, "-1": 2.04, "-2": 3.03, "-3": 4.64}, "formation_energy_with_fermi_level_in_mid_gap_eV": 1.47, "growth_for_these_energies": {"favours_the_defect": "most", "chemical_potentials_from_elements_at_0_K_eV": {"Au": -0.02, "Ge": 0.0}, "in_equilibrium_with": ["the phases into which the crystal would decompose, in its place", "elemental Ge", "elemental Si", "solid Au₄Si from OQMD"]}, "unpaired_electrons": {"0": 1, "-1": 0, "-2": 1}, "capture_of_a_carrier": {"check_of_the_relaxation_energy": {"method": "r²SCAN in VASP, on its own structures, corrected for each cell's size", "in_the_first_supercell_at_one_k_point_eV": 0.18, "in_128_atoms_with_four_k_points_eV": 0.08, "note": "With those four the defect's level is a partly filled band, which can hide a real Jahn–Teller distortion, so that cell's value may itself be too low."}, "doubt": "In r²SCAN a larger supercell with four k-points makes the relaxation energy 56% lower. With those four the defect's level is a partly filled band, which can hide a real Jahn–Teller distortion, so that cell's value may itself be too low. Neither cell's value is known to be right. This capture's own is the first cell's, so it and the distance, Huang–Rhys factor, barrier and emission that go with it can't be trusted. The zero-phonon line doesn't depend on it.", "charge_before": -1, "captures": "hole", "zero_phonon_line_eV": 0.57, "relaxation_energy_eV": 0.18, "mean_phonon_energy_meV": null, "huang_rhys_factor": null, "classical_barrier_to_nonradiative_capture_eV": null, "emission_peak_if_radiative_eV": null, "emission_width_at_300_K_eV": null}}, "bader_charges": {"method": "Bader's partition of r²SCAN's density in our DFT code, on VASP's structures and spins, in units of e. They are usually much smaller than formal charges.", "by_the_cell's_charge": {"+1": {"guest": -1.15, "atom_that_it_replaces": -0.35, "nearest_neighbours": [{"element": "Si", "count": 4, "mean_charge": 0.54, "in_the_perfect_crystal": 0.35}]}, "0": {"guest": -1.26, "atom_that_it_replaces": -0.35, "nearest_neighbours": [{"element": "Si", "count": 4, "mean_charge": 0.58, "in_the_perfect_crystal": 0.35}]}, "−1": {"guest": -1.5, "atom_that_it_replaces": -0.35, "nearest_neighbours": [{"element": "Si", "count": 4, "mean_charge": 0.67, "in_the_perfect_crystal": 0.35}]}, "−2": {"guest": -1.59, "atom_that_it_replaces": -0.35, "nearest_neighbours": [{"element": "Si", "count": 4, "mean_charge": 0.73, "in_the_perfect_crystal": 0.35}]}}}, "second_code": {"method": "Our DFT code repeated the stable states in r²SCAN as single points on VASP's structures and spins, with its own PAW files and its own energies of the elements. It then searched each for a lower electronic state, with the spin free and the atoms held. The structures, the band edges, any change in a larger supercell and any hydrogen-like estimate are taken from the first calculation, so those aren't checked.", "levels_above_valence_band": {"(0/−1)": {"VASP_eV": 0.57, "dft_eV": 0.57, "difference_as_percent_of_the_gap": 0.2}, "(−1/−2)": {"VASP_eV": 0.99, "dft_eV": 0.98, "difference_as_percent_of_the_gap": -0.2}}, "formation_energy_from_the_elements_in_mid_gap": {"VASP_eV": 1.43, "dft_eV": 1.45, "difference_as_percent": 1.9}, "search_by_charge": {"+1": "It found no state more than 0.05 eV lower.", "0": "It found no state more than 0.05 eV lower.", "−1": "It found no state more than 0.05 eV lower.", "−2": "It found no state more than 0.05 eV lower."}}, "g0w0": {"method": "Our DFT code ran G₀W₀ from r²SCAN, without spin–orbit coupling, on the host's own cell, with a k-mesh of 4×4×4, and on the defect's closed shells, with the supercell's 54 sites and one k-point. A closed shell's quasiparticle gives the level with the atoms held, and our own code corrects that for the cell's size, taking its charge as a point. VASP's energy of the relaxation that follows is added where an electron leaves, and subtracted where one arrives. A level that takes several electrons at once is the mean of its steps. These levels weren't converged in the cell's size or checked against measurements, and a d or f level can depend strongly on the functional from which G₀W₀ starts.", "host's_gap_eV": 1.18, "levels": {"(0/−1)": {"r²SCAN's_level_as_percent_of_HSE06's_gap": 52, "G₀W₀'s_level_above_its_valence_band_eV": 0.6, "as_percent_of_its_gap": 51, "steps": [{"from_charge": -1, "to_charge": 0, "G₀W₀'s_level_with_the_atoms_held_eV": 0.35, "r²SCAN's_relaxation_energy_eV": 0.18, "change_in_a_larger_supercell_eV": 0.07}]}}}}, "HSE06": {"method": {"name": "HSE06 supercell at one k-point, with the atoms relaxed from where r²SCAN left them after a search in PBEsol, and corrected for its size, with r²SCAN's changes of energy in a larger supercell of 128 atoms at four k-points", "program": "Our DFT code, after the semilocal runs in VASP 6.6.1, with our own scripts for the search, the relaxations and the size correction", "known_error": "As it's run here, against 33 measured levels of 4d and 5d metals on a site (21 in Si or Ge), this method was 0.12 eV off on average, or 10% of the gap (32% at worst), and mostly too high, where guessing mid-gap is 26% off. Any that it didn't find in the gap (6) count as at its edge. That passed our mark. The tests of the method as it's run here weren't blind: the calculation, and our rules for which values count, were refined after results on those cases had been seen, though nothing was fitted to them."}, "values": {"host_band_gap_eV": 1.09, "stable_charges": [1, 0, -1, -2], "transition_levels": [{"charges": "+1/0", "above_valence_band_eV": 0.16, "below_conduction_band_eV": 0.93}, {"charges": "0/-1", "above_valence_band_eV": 0.48, "below_conduction_band_eV": 0.61}, {"charges": "-1/-2", "above_valence_band_eV": 0.94, "below_conduction_band_eV": 0.16}], "capture_of_a_carrier": {"check_of_the_relaxation_energy": {"method": "r²SCAN in VASP, on its own structures, corrected for each cell's size", "in_the_first_supercell_at_one_k_point_eV": 0.19, "in_128_atoms_with_four_k_points_eV": 0.09, "note": "With those four the defect's level is a partly filled band, which can hide a real Jahn–Teller distortion, so that cell's value may itself be too low."}, "doubt": "In r²SCAN a larger supercell with four k-points makes the relaxation energy 53% lower. With those four the defect's level is a partly filled band, which can hide a real Jahn–Teller distortion, so that cell's value may itself be too low. Neither cell's value is known to be right. This capture's own is the first cell's, so it and the distance, Huang–Rhys factor, barrier and emission that go with it can't be trusted. The zero-phonon line doesn't depend on it.", "charge_before": 0, "captures": "electron", "zero_phonon_line_eV": 0.61, "relaxation_energy_eV": 0.19, "mean_phonon_energy_meV": 33, "huang_rhys_factor": null, "classical_barrier_to_nonradiative_capture_eV": null, "emission_peak_if_radiative_eV": null, "emission_width_at_300_K_eV": null}}}, "DD-RSH-CAM": {"method": {"name": "DD-RSH-CAM supercell at one k-point, with the atoms relaxed from where r²SCAN left them after a search in PBEsol, and corrected for its size, with r²SCAN's changes of energy in a larger supercell of 128 atoms at four k-points", "program": "Our DFT code, after the semilocal runs in VASP 6.6.1, with our own scripts for the search, the relaxations and the size correction", "known_error": "As it's run here, against 31 measured levels of 4d and 5d metals on a site (21 in Si or Ge), this method was 0.17 eV off on average, or 13% of the gap (32% at worst), and mostly too high, where guessing mid-gap is 25% off. Any that it didn't find in the gap (6) count as at its edge. That passed our mark. It gave no value for 2 more. The tests of the method as it's run here weren't blind: the calculation, and our rules for which values count, were refined after results on those cases had been seen, though nothing was fitted to them."}, "values": {"host_band_gap_eV": 1.01, "stable_charges": [1, 0, -1, -2], "transition_levels": [{"charges": "+1/0", "above_valence_band_eV": 0.19, "below_conduction_band_eV": 0.82}, {"charges": "0/-1", "above_valence_band_eV": 0.5, "below_conduction_band_eV": 0.51}, {"charges": "-1/-2", "above_valence_band_eV": 0.95, "below_conduction_band_eV": 0.06}], "capture_of_a_carrier": {"check_of_the_relaxation_energy": {"method": "r²SCAN in VASP, on its own structures, corrected for each cell's size", "in_the_first_supercell_at_one_k_point_eV": 0.19, "in_128_atoms_with_four_k_points_eV": 0.09, "note": "With those four the defect's level is a partly filled band, which can hide a real Jahn–Teller distortion, so that cell's value may itself be too low."}, "doubt": "In r²SCAN a larger supercell with four k-points makes the relaxation energy 53% lower. With those four the defect's level is a partly filled band, which can hide a real Jahn–Teller distortion, so that cell's value may itself be too low. Neither cell's value is known to be right. This capture's own is the first cell's, so it and the distance, Huang–Rhys factor, barrier and emission that go with it can't be trusted. The zero-phonon line doesn't depend on it.", "charge_before": 0, "captures": "electron", "zero_phonon_line_eV": 0.51, "relaxation_energy_eV": 0.18, "mean_phonon_energy_meV": 32, "huang_rhys_factor": null, "classical_barrier_to_nonradiative_capture_eV": null, "emission_peak_if_radiative_eV": null, "emission_width_at_300_K_eV": null}}}}, "agreement": "The functionals r²SCAN, HSE06 and DD-RSH-CAM agree that this defect can turn negative (an acceptor level), but not on whether it can also turn positive (a donor level): in r²SCAN it is stable at a charge of 0, −1 and −2; in HSE06 and DD-RSH-CAM at +1, 0, −1 and −2. A level counts here however deep it is, and needn't dope the crystal. In r²SCAN a state at a disputed charge isn't counted, so that difference may not be real. Further charges may be stable in r²SCAN. Of the levels that can be compared, (0/−1) differs most: r²SCAN, HSE06 and DD-RSH-CAM put it 52%, 44% and 50% of the way up their gaps, and differ by 8% of the gap. These results aren't independent: the hybrids start from r²SCAN's structures and spins, or from each other's, and try no other charge, and r²SCAN takes HSE06's band edges.", "formation_energy_from_the_elements_in_mid_gap": {"about": "The guest comes from its element at 0 K, and any atom that it replaces returns to its own, so no compound limits their chemical potentials. The Fermi level is in the middle of HSE06's gap, and each method has its own lowest charge there. The elements have r²SCAN's structures and magnetic orders in each method, but for weak moments and moves worth under 0.05 eV, and any change that r²SCAN found in a larger supercell is added in each. Unless it's noted otherwise, the r²SCAN and rev-vdW-DF2 values are VASP's, shifted by our DFT code's difference from it on single points in r²SCAN. The HSE06 value comes from the same code and supercells as its levels, with no dispersion forces. The rev-vdW-DF2 value comes from single points in VASP on r²SCAN's structures and spins, at each charge within 0.5 eV of the lowest in r²SCAN. HSE06's and rev-vdW-DF2's formation energies haven't been checked against measurements. The charge in mid-gap is 0 in r²SCAN, −1 in HSE06, −1 in rev-vdW-DF2.", "r²SCAN": {"program": "VASP, shifted towards our DFT code", "charge": 0, "energy_eV": 1.45}, "HSE06": {"program": "our DFT code", "charge": -1, "energy_eV": 1.73, "by_charge_with_fermi_level_at_valence_band_top_eV": {"+1": 1.64, "0": 1.79, "−1": 2.27, "−2": 3.21}}, "rev-vdW-DF2": {"program": "VASP, shifted towards our DFT code", "charge": -1, "energy_eV": 1.28}, "agreement": {"on_the_sign": "they agree", "spread_eV": 0.45, "spread_as_percent_of_the_mean_size": 30}}, "explaining_quantities": {"about": "These are for the first supercell, and the charges that came out stable, except those whose energy is only an estimate. Each functional relaxes from the last one's structure, and stops once it's predicted to gain under 8 meV more (16 in r²SCAN, after its first step), so distances may be a few hundredths of an Å off its own minimum, or still the last one's. One k-point can split bonds that should be equal, by as much as 6% for a soft centre in a narrow gap, and so a splitting of that size doesn't show a real distortion. A guest's move off its site may be false too. Orbitals are Kohn–Sham ones at the supercell's one k-point, which misses the band edges, and count from that functional's own valence-band top with no correction for the cell's charge, so they aren't transition levels. The nearest atoms needn't all be bonded.", "host_band_edges_on_r²SCAN's_structure_with_the_mean_potentials_aligned": {"r²SCAN": {"valence_band_top_eV": 0.0, "conduction_band_bottom_eV": 0.78}, "HSE06": {"valence_band_top_eV": -0.21, "conduction_band_bottom_eV": 0.89}}, "host_static_permittivity_in_r²SCAN_principal_values": [13.0, 13.0, 13.0], "r²SCAN": {"moments_and_shares": "within VASP's atomic spheres", "nearest_atoms_of_the_replaced_atom_Å": {"Si": [2.4, 2.4, 2.41, 2.4]}, "by_charge": {"+1": {"is_settled": false, "nearest_atoms_Å": {"Si": [2.37, 2.38, 2.47, 2.47]}, "guest_off_its_site_Å": 0.15, "largest_move_of_a_host_atom_Å": 0.22, "the_cell's_moment_μB": 0, "highest_filled_orbital": {"eV": -0.49, "percent_on_the_guest": 11}, "lowest_empty_orbital": {"eV": 0.23, "percent_on_the_guest": 27}}, "0": {"nearest_atoms_Å": {"Si": [2.36, 2.37, 2.43, 2.43]}, "guest_off_its_site_Å": 0.13, "largest_move_of_a_host_atom_Å": 0.12, "the_cell's_moment_μB": 1, "moment_on_the_guest_μB": 0.14, "highest_filled_orbital": {"eV": 0.0, "percent_on_the_guest": 26}, "lowest_empty_orbital": {"eV": 0.33, "percent_on_the_guest": 28}}, "-1": {"no_atom_moved_in_this_functional": true, "nearest_atoms_Å": {"Si": [2.33, 2.33, 2.37, 2.37]}, "guest_off_its_site_Å": 0.09, "largest_move_of_a_host_atom_Å": 0.18, "the_cell's_moment_μB": 0, "highest_filled_orbital": {"eV": 0.04, "percent_on_the_guest": 26}, "lowest_empty_orbital": {"eV": 0.75, "percent_on_the_guest": 24}}, "-2": {"no_atom_moved_in_this_functional": true, "nearest_atoms_Å": {"Si": [2.32, 2.32, 2.34, 2.35]}, "guest_off_its_site_Å": 0.05, "largest_move_of_a_host_atom_Å": 0.11, "the_cell's_moment_μB": 1, "moment_on_the_guest_μB": 0.13, "highest_filled_orbital": {"eV": 0.56, "percent_on_the_guest": 23}, "lowest_empty_orbital": {"eV": 0.94, "percent_on_the_guest": 26}}}}, "HSE06": {"moments_and_shares": "Hirshfeld's and Voronoi's, in our DFT code", "nearest_atoms_of_the_replaced_atom_Å": {"Si": [2.4, 2.4, 2.41, 2.4]}, "by_charge": {"+1": {"nearest_atoms_Å": {"Si": [2.38, 2.38, 2.49, 2.49]}, "guest_off_its_site_Å": 0.17, "largest_move_of_a_host_atom_Å": 0.24, "the_cell's_moment_μB": 0, "highest_filled_orbital": {"eV": -0.53, "percent_on_the_guest": 6}, "lowest_empty_orbital": {"eV": 0.57, "percent_on_the_guest": 19}}, "0": {"nearest_atoms_Å": {"Si": [2.37, 2.38, 2.44, 2.44]}, "guest_off_its_site_Å": 0.14, "largest_move_of_a_host_atom_Å": 0.12, "the_cell's_moment_μB": 1, "moment_on_the_guest_μB": 0.23, "highest_filled_orbital": {"eV": -0.05, "percent_on_the_guest": 18}, "lowest_empty_orbital": {"eV": 0.62, "percent_on_the_guest": 19}}, "-1": {"nearest_atoms_Å": {"Si": [2.36, 2.36, 2.39, 2.39]}, "guest_off_its_site_Å": 0.09, "largest_move_of_a_host_atom_Å": 0.19, "the_cell's_moment_μB": 0, "highest_filled_orbital": {"eV": 0.01, "percent_on_the_guest": 17}, "lowest_empty_orbital": {"eV": 1.12, "percent_on_the_guest": 18}}, "-2": {"nearest_atoms_Å": {"Si": [2.34, 2.34, 2.36, 2.37]}, "guest_off_its_site_Å": 0.05, "largest_move_of_a_host_atom_Å": 0.1, "the_cell's_moment_μB": 1, "moment_on_the_guest_μB": 0.22, "highest_filled_orbital": {"eV": 0.57, "percent_on_the_guest": 17}, "lowest_empty_orbital": {"eV": 1.32, "percent_on_the_guest": 19}}}}, "DD-RSH-CAM": {"moments_and_shares": "Hirshfeld's and Voronoi's, in our DFT code", "nearest_atoms_of_the_replaced_atom_Å": {"Si": [2.4, 2.4, 2.41, 2.4]}, "by_charge": {"+1": {"nearest_atoms_Å": {"Si": [2.38, 2.39, 2.49, 2.49]}, "guest_off_its_site_Å": 0.16, "largest_move_of_a_host_atom_Å": 0.24, "the_cell's_moment_μB": 0, "highest_filled_orbital": {"eV": -0.51, "percent_on_the_guest": 7}, "lowest_empty_orbital": {"eV": 0.57, "percent_on_the_guest": 18}}, "0": {"nearest_atoms_Å": {"Si": [2.37, 2.38, 2.44, 2.44]}, "guest_off_its_site_Å": 0.14, "largest_move_of_a_host_atom_Å": 0.12, "the_cell's_moment_μB": 1, "moment_on_the_guest_μB": 0.22, "highest_filled_orbital": {"eV": -0.01, "percent_on_the_guest": 17}, "lowest_empty_orbital": {"eV": 0.62, "percent_on_the_guest": 18}}, "-1": {"nearest_atoms_Å": {"Si": [2.36, 2.36, 2.39, 2.39]}, "guest_off_its_site_Å": 0.09, "largest_move_of_a_host_atom_Å": 0.19, "the_cell's_moment_μB": 0, "highest_filled_orbital": {"eV": 0.04, "percent_on_the_guest": 16}, "lowest_empty_orbital": {"eV": 1.11, "percent_on_the_guest": 17}}, "-2": {"nearest_atoms_Å": {"Si": [2.34, 2.34, 2.37, 2.37]}, "guest_off_its_site_Å": 0.05, "largest_move_of_a_host_atom_Å": 0.1, "the_cell's_moment_μB": 1, "moment_on_the_guest_μB": 0.21, "highest_filled_orbital": {"eV": 0.59, "percent_on_the_guest": 16}, "lowest_empty_orbital": {"eV": 1.3, "percent_on_the_guest": 18}}}}}, "structure": {"host": {"relaxed_in": "r²SCAN", "relaxed_by": "our DFT code", "cell": {"a": 5.547}, "sites": [["Ge", "4a", 0, 0, 0], ["Si", "4c", 0.25, 0.25, 0.25]], "starting_structure": "a calculated one from the Materials Project"}, "defect_in_r²SCAN": {"supercell_vectors_Å": [[-8.32, 0.0, 8.32], [0.0, 8.32, 8.32], [-8.32, 8.32, 0.0]], "the_16_nearest_atoms_from_the_guest_by_charge_Å": {"+1, not settled": [["Si", -1.47, 1.12, -1.49], ["Si", 1.49, 1.08, 1.5], ["Si", -1.38, -1.47, 1.42], ["Si", 1.41, -1.48, -1.39], ["Ge", 2.78, 2.58, 0.03], ["Ge", -2.77, 2.59, -0.03], ["Ge", 0.04, 2.58, 2.78], ["Ge", -0.04, 2.59, -2.78], ["Ge", -2.79, -0.07, 2.8], ["Ge", 2.8, -0.06, -2.79], ["Ge", -2.75, -2.86, 0.0], ["Ge", 0.0, -2.86, -2.76], ["Ge", 2.78, -2.87, 0.02], ["Ge", 0.01, -2.87, 2.78], ["Ge", -2.84, -0.18, -2.84], ["Ge", 2.87, -0.19, 2.87]], "0": [["Si", -1.43, 1.21, -1.44], ["Si", 1.45, 1.18, 1.46], ["Si", -1.31, -1.52, 1.37], ["Si", 1.36, -1.52, -1.33], ["Ge", -2.77, 2.64, -0.03], ["Ge", 2.78, 2.63, 0.04], ["Ge", -0.03, 2.64, -2.78], ["Ge", 0.04, 2.64, 2.79], ["Ge", -2.73, -0.09, 2.76], ["Ge", 2.76, -0.09, -2.74], ["Ge", -2.8, -0.12, -2.8], ["Ge", -2.74, -2.88, 0.0], ["Ge", 0.0, -2.88, -2.76], ["Ge", 2.78, -2.88, 0.02], ["Ge", 2.83, -0.13, 2.83], ["Ge", 0.02, -2.89, 2.78]], "-1": [["Si", 1.37, 1.29, 1.38], ["Si", -1.37, 1.28, -1.39], ["Si", -1.27, -1.54, 1.27], ["Si", 1.26, -1.54, -1.29], ["Ge", -2.7, -0.09, 2.69], ["Ge", 2.69, -0.09, -2.71], ["Ge", -2.77, 2.69, -0.05], ["Ge", 2.77, 2.7, 0.04], ["Ge", -0.05, 2.7, -2.78], ["Ge", 0.04, 2.71, 2.78], ["Ge", 2.76, -0.04, 2.76], ["Ge", -2.77, -0.04, -2.77], ["Ge", 2.75, -2.87, -0.01], ["Ge", -2.76, -2.87, -0.01], ["Ge", 0.0, -2.87, 2.76], ["Ge", -0.01, -2.88, -2.78]], "-2": [["Si", -1.35, 1.31, -1.35], ["Si", 1.34, 1.31, 1.36], ["Si", 1.3, -1.44, -1.32], ["Si", -1.31, -1.43, 1.31], ["Ge", 2.73, -0.08, -2.74], ["Ge", -2.74, -0.08, 2.74], ["Ge", 2.76, 2.73, 0.05], ["Ge", -0.06, 2.72, -2.76], ["Ge", -2.77, 2.72, -0.05], ["Ge", 2.74, 0.01, 2.76], ["Ge", 0.04, 2.73, 2.77], ["Ge", -2.76, 0.01, -2.75], ["Ge", 2.74, -2.81, -0.03], ["Ge", -0.04, -2.82, 2.76], ["Ge", -2.76, -2.81, 0.03], ["Ge", 0.01, -2.82, -2.76]]}}}, "notes": {"on all the methods": ["Charges from +1 to −3 were calculated, in a supercell of 54 atoms whose images lie 11.8 Å apart. There, at one mean-value k-point, away from Γ, VASP relaxed 34 defect structures with PBEsol, and then, with r²SCAN, the best at each charge that the defect held. A relaxation stops, often at its first step in the second functional, once it is predicted to gain under 4 meV more in the first or 8 meV in the second (16 after its first step), and that gain is counted. One that runs out of steps may have up to 50 meV left. The size correction (after Kumagai and Oba) uses a static permittivity of 13.0. Of the structures in PBEsol, 16 began from random distortions, at charges of +1, 0, −1 and −2. Where PBEsol left other forms near the best there, the lowest few were relaxed in r²SCAN too. That stage found no clearly lower state that is counted.", "Only the nearest neighbours are listed, so longer bonds may be left out.", "Every value leaves out spin–orbit coupling, which in r²SCAN narrows the host's gap by 0.06 eV (7%). It is strong in the 5d shell of Au, so any level or spin that involves that shell is less sure.", "The host was relaxed with its symmetry kept. On a coarser k-mesh that both codes took, VASP's gap with the supercell's PAW files differs from our DFT code's in HSE06 by +0.009 eV (+0.9%), and in DD-RSH-CAM by +0.058 eV (+5.8%). The conduction-band bottom is set by our DFT code's gap, so depths below it from VASP's cells would change by as much against VASP's own.", "DD-RSH-CAM's share of exact exchange comes from the electronic permittivity in r²SCAN, and wasn't made self-consistent. Fitted to the screening in the random-phase approximation on r²SCAN's bands, its inverse range is 1.22 Å⁻¹.", "The search can still miss a lower structure. In 91 settled defects of a random sample, twelve further random starting structures at each charge that they held lowered the least energy at some Fermi level by over 0.1 eV in 11, in r²SCAN's first supercell. The median of those falls was 0.4 eV (17% of the gap), and the largest 1.9 eV. Counting unstable charges too, 27 of 424 states fell by over 0.1 eV. This record's values include no such further random structures.", "To scale any error here, 0.1 eV is 9.1% of this crystal's gap in HSE06. The tests and other runs of ours that the methods' notes cite mostly used earlier builds of the programs."], "on r²SCAN": ["Aligned by the mean electrostatic potential, HSE06's valence-band top lies 0.21 eV below r²SCAN's, and its conduction-band bottom 0.11 eV above r²SCAN's, whose gap is 0.78 eV with the supercell's settings. Unless it is said below, a deep level stays put while those edges move, so its depth changes by that edge's shift.", "With r²SCAN, VASP also relaxed the states that are stable or nearly so in a larger supercell, of 128 atoms whose images lie 15.7 Å apart, and corrected them likewise. That changed their energies by +0.28 eV at +1, +0.29 eV at 0, +0.34 eV at 0 with the hole trapped, +0.37 eV at −1 and +0.16 eV at −2. In that cell they and the perfect crystal were last relaxed with four k-points in place of one, which by itself changed their energies by up to 0.13 eV, except that a state with a trapped or a widely spread carrier kept one, and takes that change from a state without it. The results include those changes, while the structures and the relaxation that follows a capture are the first cell's. Any other charge takes the change of the nearest one that was repeated without a trapped carrier. Counting from the valence-band top, the first cell alone gave (+1/0) at 0.20 eV; (0/−1) at 0.49 eV. Not all of that is settled. A still larger cell might move (−1/−2) and the formation energy by up to as much again, either way.", "At a charge of −1, it has 4 Si at 2.33 to 2.37 Å, where Ge had 4 Si at 2.40 Å. At a charge of −2, with one unpaired electron and 51% of the atoms' spin on one Au and two Si, it has 4 Si at 2.32 to 2.35 Å, where Ge had 4 Si at 2.40 Å. At a charge of 0, with one unpaired electron, it has 4 Si at 2.36 to 2.43 Å, where Ge had 4 Si at 2.40 Å. At a charge of +1, it has 4 Si at 2.37 to 2.47 Å, where Ge had 4 Si at 2.40 Å.", "These energies put the crystal 14 meV per atom above its competing phases of other formulas, which is within the functional's error, so it is taken as level with them, which narrows the chemical potentials' range or fixes them.", "At a charge of −1 the defect can capture a hole from the valence-band top, which frees 0.57 eV. The atoms then move, by 2.4 amu^½ Å in mass-weighted distance, and give 0.18 eV to phonons. Any error in HSE06's gap passes into these energies. With the atoms held, the captured hole's level lies near its band as the supercell's own run has that, which needn't be at the edge from which these energies count. So it may be mixed with that band's states, which would weaken the forces, and the phonons' energy, the Huang–Rhys factor and any emission's width aren't settled. This isn't the light of a transition within Au's own d or f shells, which wasn't calculated. In our tests of an earlier version of this method in GaN, emission peaks were 0.15 to 0.9 eV too low, or 4 to 26% of its gap. In r²SCAN a larger supercell with four k-points makes the relaxation energy 56% lower. With those four the defect's level is a partly filled band, which can hide a real Jahn–Teller distortion, so that cell's value may itself be too low. Neither cell's value is known to be right. This capture's own is the first cell's, so it and the distance, Huang–Rhys factor, barrier and emission that go with it can't be trusted. The zero-phonon line doesn't depend on it.", "Where Au has a partly filled d or f shell, its levels are less sure, since r²SCAN misplaces such a shell. That near the conduction-band bottom, and at so high a charge, (−1/−2) may not lie in the gap at all, given the error of the correction for the cell's size.", "The energy at a charge of +1 turns on whether one of its orbitals shifts with a band edge from r²SCAN to HSE06, so neither that nor its levels are settled. Whether a charge more positive than 0 is stable isn't known, since that turns on an energy that this method can't give.", "These numbers aren't settled, and are only for information. With the Fermi level at the valence-band top, the formation energy came out at 1.25 eV at a charge of +1. Counted from the valence-band top, the runs put the level (+1/0) at 0.22 eV.", "At a charge of −3, where it isn't stable, the last carriers may be the band's own, which only so small a cell holds near the defect. The level (−1/−2) lies inside r²SCAN's own conduction band, and would leave the gap if it moved with that edge to HSE06's.", "The chemical potentials rest on energies at 0 K in r²SCAN, by our DFT code, of the elements, the host and any competing phases, each relaxed within its symmetry and searched for lower magnetic states in small cells. Those phases were picked from lists of known and predicted crystals by earlier calculations and learned potentials' estimates, so one may have been missed. Unmeasured cells that seem to be only the host with a little of the guest weren't counted.", "The potentials depend on a compound of which our lists have no measured structure. If it isn't really so stable, the defect would usually cost less."], "on HSE06": ["Our DFT code then relaxed the perfect cell and six of the defect's structures in HSE06, on the same lattice. The perfect cell's atoms hardly moved. The valence-band top is the perfect cell's highest level, moved by HSE06's step from its k-point to the true top, and the gap of 1.1 eV is HSE06's by our DFT code.", "At each structure's end our DFT code searched for a lower electronic state, with the net spin free. The atoms were held in that search, so it can miss a state that is lower only once they have moved. For the states that count it found none more than 0.03 eV lower.", "With r²SCAN, VASP also relaxed the states that are stable or nearly so in a larger supercell, of 128 atoms whose images lie 15.7 Å apart, and corrected them likewise. That changed their energies by +0.28 eV at +1, +0.29 eV at 0, +0.37 eV at −1 and +0.16 eV at −2. In that cell they and the perfect crystal were last relaxed with four k-points in place of one, which by itself changed their energies by up to 0.13 eV, except that a state with a trapped or a widely spread carrier kept one, and takes that change from a state without it. HSE06 wasn't run in that cell, and its energies at those charges are given the same changes. A still larger cell might move a level by up to as much again, either way. Any other charge takes the change of the nearest one that was repeated without a trapped carrier. Where its own hole is spread and not trapped, that state takes the change of the one without it.", "As the Fermi level rises through the gap, the defect's charge goes from +1 to 0, then −1, then −2. (+1/0) lies 0.16 eV above the valence-band top and 0.93 eV below the conduction-band bottom. (0/−1) lies 0.48 eV above the valence-band top and 0.61 eV below the conduction-band bottom. (−1/−2) lies 0.94 eV above the valence-band top and 0.16 eV below the conduction-band bottom.", "Counting from the valence-band top, the study from r²SCAN's energies, in the same gap, has (+1/0) at 0.22 eV; (0/−1) at 0.57 eV; (−1/−2) at 0.99 eV. Not all of that study's levels are settled.", "At a charge of −1, it has 4 Si at 2.36 to 2.39 Å, where Ge had 4 Si at 2.40 Å. At a charge of 0, with one unpaired electron and 54% of the atoms' spin on one Au and three Si, it has 4 Si at 2.37 to 2.44 Å, where Ge had 4 Si at 2.40 Å. At a charge of −2, with one unpaired electron and 53% of the atoms' spin on one Au and two Si, it has 4 Si at 2.34 to 2.37 Å, where Ge had 4 Si at 2.40 Å. At a charge of +1, it has 4 Si at 2.38 to 2.49 Å, where Ge had 4 Si at 2.40 Å.", "The defect's own relaxation in HSE06 gained 0.01 eV at +1, 0.01 eV at 0, 0.02 eV at −1, 0.01 eV at −2 and 0.01 eV at −3.", "At a charge of 0 the defect can capture an electron from the conduction-band bottom, which frees 0.61 eV. The atoms then move, by 2.3 amu^½ Å in mass-weighted distance, and give 0.19 eV to phonons. By the forces that set off that motion, the phonons' mean energy is 33 meV. Any error in HSE06's gap passes into these energies. This isn't the light of a transition within Au's own d or f shells, which wasn't calculated. This hybrid's light, as it's calculated here, wasn't checked against measurement. In r²SCAN a larger supercell with four k-points makes the relaxation energy 53% lower. With those four the defect's level is a partly filled band, which can hide a real Jahn–Teller distortion, so that cell's value may itself be too low. Neither cell's value is known to be right. This capture's own is the first cell's, so it and the distance, Huang–Rhys factor, barrier and emission that go with it can't be trusted. The zero-phonon line doesn't depend on it.", "Where Au has a partly filled d or f shell, its levels are less sure, since its starting structures and spins come from semilocal functionals, and a hybrid too can misplace such a shell. That near the conduction-band bottom, and at so high a charge, (−1/−2) may not lie in the gap at all, given the error of the correction for the cell's size."], "on DD-RSH-CAM": ["Our DFT code then relaxed the perfect cell and six of the defect's structures in DD-RSH-CAM, on the same lattice. The perfect cell's atoms hardly moved. The valence-band top is the perfect cell's highest level, moved by DD-RSH-CAM's step from its k-point to the true top, and the gap of 1.0 eV is DD-RSH-CAM's by our DFT code. DD-RSH-CAM's share of exact exchange falls from 100% at short range to 8% at long range, which is the inverse of the crystal's electronic permittivity, and is half way between at 0.4 Å.", "At each structure's end our DFT code searched for a lower electronic state, with the net spin free. The atoms were held in that search, so it can miss a state that is lower only once they have moved. For the states that count it found none more than 0.03 eV lower.", "With r²SCAN, VASP also relaxed the states that are stable or nearly so in a larger supercell, of 128 atoms whose images lie 15.7 Å apart, and corrected them likewise. That changed their energies by +0.28 eV at +1, +0.29 eV at 0, +0.37 eV at −1 and +0.16 eV at −2. In that cell they and the perfect crystal were last relaxed with four k-points in place of one, which by itself changed their energies by up to 0.13 eV, except that a state with a trapped or a widely spread carrier kept one, and takes that change from a state without it. DD-RSH-CAM wasn't run in that cell, and its energies at those charges are given the same changes. A still larger cell might move a level by up to as much again, either way. Any other charge takes the change of the nearest one that was repeated without a trapped carrier. Where its own hole is spread and not trapped, that state takes the change of the one without it.", "As the Fermi level rises through the gap, the defect's charge goes from +1 to 0, then −1, then −2. (+1/0) lies 0.19 eV above the valence-band top and 0.82 eV below the conduction-band bottom. (0/−1) lies 0.50 eV above the valence-band top and 0.51 eV below the conduction-band bottom. (−1/−2) lies 0.95 eV above the valence-band top and 0.06 eV below the conduction-band bottom.", "Counting from the valence-band top, the study from r²SCAN's energies, in HSE06's gap of 1.1 eV, has (+1/0) at 0.22 eV; (0/−1) at 0.57 eV; (−1/−2) at 0.99 eV. That puts (+1/0) 0.87 eV, (0/−1) 0.53 eV and (−1/−2) 0.11 eV below HSE06's conduction-band bottom. Not all of that study's levels are settled.", "At a charge of −1, it has 4 Si at 2.36 to 2.39 Å, where Ge had 4 Si at 2.40 Å. At a charge of 0, with one unpaired electron and 53% of the atoms' spin on one Au and three Si, it has 4 Si at 2.37 to 2.44 Å, where Ge had 4 Si at 2.40 Å. At a charge of −2, with one unpaired electron and 51% of the atoms' spin on one Au and two Si, it has 4 Si at 2.34 to 2.37 Å, where Ge had 4 Si at 2.40 Å. At a charge of +1, it has 4 Si at 2.38 to 2.49 Å, where Ge had 4 Si at 2.40 Å.", "The defect's own relaxation in DD-RSH-CAM gained 0.01 eV at +1, 0.01 eV at 0, 0.02 eV at −1, 0.01 eV at −2 and 0.01 eV at −3.", "At a charge of 0 the defect can capture an electron from the conduction-band bottom, which frees 0.51 eV. The atoms then move, by 2.4 amu^½ Å in mass-weighted distance, and give 0.18 eV to phonons. By the forces that set off that motion, the phonons' mean energy is 32 meV. Any error in DD-RSH-CAM's gap passes into these energies. This isn't the light of a transition within Au's own d or f shells, which wasn't calculated. This hybrid's light, as it's calculated here, wasn't checked against measurement. In r²SCAN a larger supercell with four k-points makes the relaxation energy 53% lower. With those four the defect's level is a partly filled band, which can hide a real Jahn–Teller distortion, so that cell's value may itself be too low. Neither cell's value is known to be right. This capture's own is the first cell's, so it and the distance, Huang–Rhys factor, barrier and emission that go with it can't be trusted. The zero-phonon line doesn't depend on it.", "Where Au has a partly filled d or f shell, its levels are less sure, since its starting structures and spins come from semilocal functionals, and a hybrid too can misplace such a shell. That near the conduction-band bottom, and at so high a charge, (−1/−2) may not lie in the gap at all, given the error of the correction for the cell's size."]}, "run_times": ["HSE06 single point, with a search for lower states, in our DFT code, 2 runs (54 atoms): 12 to 19 s each on one H200.", "HSE06 relaxation, with a search for lower states, in our DFT code, 7 runs (54 atoms): 13 to 29 s each on one H200.", "HSE06 band edges of the host in our DFT code (2 atoms): 5 s on 16 vCPUs (AMD EPYC).", "DD-RSH-CAM single point, with a search for lower states, in our DFT code, 2 runs (54 atoms): 16 to 17 s each on one H200.", "DD-RSH-CAM relaxation, with a search for lower states, in our DFT code, 4 runs (54 atoms): 13 to 31 s each on one H100.", "DD-RSH-CAM band edges of the host in our DFT code (2 atoms): 7 s on 16 vCPUs (AMD EPYC).", "DD-RSH-CAM relaxation, with a search for lower states, in our DFT code, 3 runs (54 atoms): 22 to 52 s each on one H200.", "HSE06 single point of a reference in our DFT code, 2 runs (1 to 2 atoms): 9 to 20 s each on 8 vCPUs (AMD EPYC).", "r²SCAN single point, with a search for lower states, in our DFT code, 5 runs (54 atoms): 32 to 129 s each on 8 vCPUs (AMD EPYC).", "r²SCAN single point of a reference in our DFT code, 2 runs (1 to 2 atoms): 3 s each on 8 vCPUs (AMD EPYC).", "G₀W₀ of the host in our DFT code (2 atoms): 8 s on 16 vCPUs (AMD EPYC).", "G₀W₀ of a doped supercell in our DFT code (54 atoms): 50 s on 16 vCPUs (AMD EPYC)."]}